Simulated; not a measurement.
{"material": "amorphous SiO₂/largely crystalline HfO₂ with an oxide layer of Tb", "family": "dipole layers between amorphous silica and largely crystalline hafnia", "design": {"dopant": "Tb", "codopant": null, "share": 50}, "added_cations_1e14_per_cm2": {"Tb": 7.26}, "method": "Learned potentials made this structure. NEP89 quenched the two films, and PET-MAD relaxed them, and then, with every mass set to 25 u, melted the middle of the stack at 5000 K, held it at 3200 K for 4.5 ps, cooled it to 1400 K in 9 ps and then to 100 K, and relaxed it. r²SCAN in our DFT code at 500 eV (PAW, Γ point, dipole correction) then relaxed it for up to 12 steps, towards 0.12 eV/Å. Atoms tagged 0 stayed where the potentials put them, and those tagged 2 moved as one body. The undoped stacks' and crystalline oxides' values were calculated beforehand in our DFT code, with the same PAW files. A threshold shift is the vacuum step of a blank, which is the same stack with a layer of HfO₂, less this stack's. The learned potential is poor for open 4f shells, so it melted Y in place of Tb, and only the DFT relaxation tells the two apart. There Tb is trivalent, with its 4f electrons held in the core, so their levels are left out of the gap.", "check_against_measurements": "This method missed its check: for six elements, differences between mean shifts were 0.32 V off, where 0.25 was allowed and predicting no change gives 0.44. That supports a large change's direction, and not its size. The other quantities are unchecked. No measured shift was compared for Tb.", "limits": "There is no silicon channel, gate metal or fixed charge, and the layer was put at the interface by hand. The potentials have no explicit long-range electrostatics. PET-MAD's energies favour large dipoles more than r²SCAN's do, so it probably exaggerates differences between layers. The slab's free faces can set its gap. The melt's height is fixed by an assumed volume for each oxide, which the added thickness mostly repeats.", "note": "This is one small glass. Its step scatters from glass to glass by 0.6 to 1.2 V, depending on the layer, so only the mean of many is a prediction. A state's shares are as our DFT code divides it among the atoms, and another division would give other shares.", "caution": "Some of these results are doubtful; see the notes after them.", "zero_of_the_shifts": "The blank only adds HfO₂ to HfO₂, which should shift nothing, yet its vacuum step lies 0.26 ± 0.05 V from that of the stack with no layer, for an unknown cause. So the zero of these shifts is unsure by about that much, and those from the blank were mostly more negative than the measured ones.", "threshold_shift_of_all_cells_V": {"mean": -0.387, "standard_error": 0.08, "cells": 128, "mean_from_the_stack_with_no_layer": -0.123}, "r2SCAN": {"vacuum_step_hafnia_less_silica_eV": -0.048, "slab_gap_eV": 4.006, "highest_filled_state_shares": {"O": 0.95, "Si": 0.01, "Hf": 0.02, "Tb": 0.03}, "lowest_empty_state_shares": {"O": 0.7, "Si": 0.25, "Hf": 0.01, "Tb": 0.04}, "threshold_shift_V": -1.317, "largest_force_left_eV_per_angstrom": 0.8, "dopants": {"Tb": {"effective_coordination_number": 5.03, "oxygen_bond_angstrom": 2.257, "share_of_its_oxygens_on_Si": 0.55, "share_of_its_oxygens_on_Hf": 0.48}}, "Si_O_Si_bridges": 41, "oxygens_on_one_Si": 14, "O_O_bonds": 0}, "structure_from_the_learned_potentials": {"cell_angstrom": [10.5, 10.5, 29.0], "elements": "O O O O O Si Si O Si Si Si Si O O O O O O Si O O O Si O Si Si O Si Si O O O O O O Si O O O O Si O O O O Si Si Si O O O Si Si Si O O O O O O O Si O O O Si O O Si Si O O Hf O O O Hf Hf O O O O Hf O O Hf O O Hf O Hf O O O Hf O O O O O Hf Hf O O O O O O O Hf O O O O O O O Hf Hf Hf Hf O O O O O Hf O O Hf Hf O O Hf Hf O O Hf Hf O Hf Hf O O Tb O Tb O O O Tb O Tb Tb O O O O Tb Tb Tb O O O", "tags": "00011101110100101100001110110011101000110001010010101100001001111000111112211211212111211122221112222112222221121112112221112222221211211211122111111111111111111111", "positions_angstrom": [[0.65, 7.372, 8.514], [7.923, 1.244, 8.742], [8.606, 9.774, 5.729], [0.177, 4.18, 17.022], [2.732, 10.335, 11.169], [7.763, 6.636, 9.962], [7.054, 9.508, 6.172], [6.371, 6.57, 10.833], [8.241, 2.809, 9.078], [5.156, 6.054, 11.883], [3.577, 5.791, 7.104], [10.076, 2.39, 14.992], [9.646, 9.429, 8.037], [1.666, 3.479, 5.177], [8.768, 7.984, 10.018], [0.365, 2.667, 7.275], [8.038, 4.889, 12.91], [1.799, 5.405, 14.896], [6.63, 6.561, 6.907], [2.725, 1.775, 6.799], [2.504, 6.864, 6.505], [7.392, 6.573, 8.352], [0.421, 3.108, 10.764], [0.688, 1.48, 11.086], [5.658, 2.483, 10.535], [6.426, 0.661, 8.48], [5.587, 0.974, 9.84], [9.344, 5.29, 12.122], [10.016, 9.482, 6.469], [9.395, 3.806, 5.405], [9.707, 2.993, 9.708], [8.836, 5.565, 10.546], [5.89, 2.09, 12.126], [0.58, 0.2, 6.286], [5.257, 4.582, 12.549], [1.262, 1.297, 7.289], [8.175, 3.65, 7.718], [7.003, 2.709, 5.478], [7.01, 3.258, 10.052], [2.716, 9.408, 13.744], [0.353, 3.848, 6.129], [1.536, 0.612, 8.717], [5.041, 6.431, 7.196], [4.368, 3.39, 10.05], [3.737, 4.37, 6.358], [3.288, 0.069, 12.759], [5.783, 1.675, 5.788], [3.136, 2.977, 5.793], [7.532, 10.404, 12.15], [4.432, 2.27, 5.06], [2.758, 4.046, 16.922], [7.929, 3.869, 6.131], [3.239, 4.618, 9.932], [1.44, 0.24, 10.294], [6.676, 9.743, 7.745], [6.801, 7.912, 6.002], [5.627, 1.62, 7.422], [6.175, 0.134, 5.346], [4.907, 7.118, 13.067], [0.434, 5.36, 6.745], [0.163, 8.031, 6.052], [10.114, 8.464, 9.241], [0.363, 9.453, 10.391], [3.73, 5.768, 10.982], [9.845, 1.5, 16.347], [0.928, 6.899, 6.958], [2.892, 5.455, 8.536], [7.207, 5.324, 6.02], [6.354, 0.675, 12.915], [1.455, 4.26, 15.999], [1.844, 3.804, 10.308], [9.664, 9.173, 14.367], [10.095, 2.41, 18.33], [1.514, 0.122, 21.927], [10.259, 8.227, 23.937], [3.342, 6.599, 20.197], [6.672, 8.076, 18.01], [3.262, 1.538, 22.41], [8.981, 3.622, 15.106], [10.168, 1.272, 20.185], [6.763, 0.168, 23.881], [4.864, 9.067, 18.148], [10.26, 6.787, 22.413], [6.802, 9.241, 19.711], [5.188, 1.254, 18.309], [8.44, 5.207, 19.837], [5.01, 7.901, 22.123], [10.245, 9.211, 19.908], [1.479, 10.422, 19.715], [5.18, 6.536, 18.242], [5.011, 9.374, 23.512], [8.522, 5.373, 21.927], [3.261, 0.169, 23.883], [8.508, 7.899, 22.125], [8.751, 5.162, 16.505], [3.276, 1.218, 20.257], [10.385, 3.99, 19.69], [6.757, 8.227, 23.94], [5.01, 2.653, 22.12], [6.762, 5.418, 23.882], [5.011, 4.124, 23.51], [1.518, 5.21, 19.857], [8.341, 6.47, 18.209], [10.264, 5.418, 23.887], [3.261, 5.419, 23.885], [3.262, 8.229, 23.937], [8.522, 0.121, 21.927], [1.513, 5.371, 21.928], [10.263, 0.167, 23.885], [10.293, 7.741, 18.386], [8.318, 3.83, 18.102], [8.511, 2.65, 22.125], [1.451, 8.985, 18.048], [6.886, 5.227, 15.82], [3.052, 1.625, 13.043], [1.51, 7.9, 22.126], [10.176, 6.512, 12.792], [3.211, 7.824, 18.362], [3.259, 6.789, 22.412], [6.758, 6.788, 22.413], [1.511, 9.374, 23.512], [3.16, 9.256, 19.914], [6.788, 3.956, 20.204], [1.511, 6.469, 18.312], [5.016, 0.126, 21.927], [10.263, 2.977, 23.934], [8.511, 9.373, 23.512], [6.759, 2.978, 23.936], [1.514, 2.65, 22.123], [1.513, 4.123, 23.512], [8.53, 10.334, 19.785], [3.263, 2.978, 23.936], [6.789, 6.468, 20.317], [5.074, 5.243, 19.826], [6.76, 1.54, 22.411], [10.176, 6.546, 20.191], [1.4, 1.45, 18.3], [8.514, 4.123, 23.511], [4.949, 10.356, 19.778], [8.324, 1.26, 18.329], [6.724, 2.54, 18.782], [10.262, 1.537, 22.41], [5.012, 5.374, 21.926], [3.65, 7.369, 16.268], [6.776, 3.664, 14.06], [8.675, 9.097, 17.861], [8.376, 10.196, 15.816], [1.149, 2.966, 14.978], [5.244, 3.893, 18.174], [4.954, 10.271, 12.971], [4.649, 8.484, 14.678], [9.772, 1.465, 13.726], [4.685, 5.241, 16.411], [3.251, 3.675, 13.485], [6.611, 8.745, 16.09], [3.182, 4.099, 19.841], [4.683, 3.639, 14.942], [6.757, 1.228, 20.347], [9.588, 10.274, 12.524], [3.377, 2.504, 18.395], [0.577, 7.371, 14.509], [10.418, 3.991, 12.006], [6.865, 1.127, 14.392], [9.973, 6.826, 16.283]]}, "structure_after_r2SCAN": {"cell_angstrom": [10.5, 10.5, 29.0], "elements": "O O O O O Si Si O Si Si Si Si O O O O O O Si O O O Si O Si Si O Si Si O O O O O O Si O O O O Si O O O O Si Si Si O O O Si Si Si O O O O O O O Si O O O Si O O Si Si O O Hf O O O Hf Hf O O O O Hf O O Hf O O Hf O Hf O O O Hf O O O O O Hf Hf O O O O O O O Hf O O O O O O O Hf Hf Hf Hf O O O O O Hf O O Hf Hf O O Hf Hf O O Hf Hf O Hf Hf O O Tb O Tb O O O Tb O Tb Tb O O O O Tb Tb Tb O O O", "tags": "00011101110100101100001110110011101000110001010010101100001001111000111112211211212111211122221112222112222221121112112221112222221211211211122111111111111111111111", "positions_angstrom": [[0.65, 7.372, 8.514], [7.923, 1.244, 8.742], [8.606, 9.774, 5.729], [-0.181, 3.899, 16.243], [2.63, 10.207, 11.029], [7.656, 6.716, 9.974], [7.054, 9.508, 6.172], [6.219, 6.851, 10.733], [8.17, 2.809, 9.069], [5.199, 5.946, 11.738], [3.577, 5.791, 7.104], [9.766, 1.9, 14.23], [9.646, 9.429, 8.037], [1.666, 3.479, 5.177], [8.773, 7.988, 10.016], [0.365, 2.667, 7.275], [8.412, 5.386, 13.474], [1.568, 5.053, 14.191], [6.63, 6.561, 6.907], [2.725, 1.775, 6.799], [2.504, 6.864, 6.505], [7.392, 6.573, 8.352], [0.305, 3.234, 10.746], [0.856, 1.706, 10.978], [5.54, 2.457, 10.509], [6.426, 0.661, 8.48], [5.509, 0.95, 9.77], [9.404, 5.566, 12.202], [10.016, 9.482, 6.469], [9.395, 3.806, 5.405], [9.613, 3.07, 9.702], [8.53, 5.599, 10.759], [5.73, 1.8, 12.02], [0.58, 0.2, 6.286], [5.738, 4.417, 11.814], [1.262, 1.297, 7.289], [8.175, 3.65, 7.718], [7.003, 2.709, 5.478], [6.889, 3.204, 9.973], [2.396, 9.034, 13.498], [0.353, 3.848, 6.129], [1.536, 0.612, 8.717], [5.041, 6.431, 7.196], [4.15, 3.26, 10.044], [3.737, 4.37, 6.358], [3.038, -0.254, 12.646], [5.783, 1.675, 5.788], [3.136, 2.977, 5.793], [7.151, 9.865, 12.002], [4.432, 2.27, 5.06], [2.433, 3.618, 16.099], [7.929, 3.869, 6.131], [3.174, 4.615, 9.913], [1.354, 0.315, 10.288], [6.676, 9.743, 7.745], [6.801, 7.912, 6.002], [5.627, 1.62, 7.422], [6.175, 0.134, 5.346], [4.88, 6.644, 13.157], [0.434, 5.36, 6.745], [0.163, 8.031, 6.052], [10.125, 8.472, 9.226], [0.264, 9.532, 10.344], [3.694, 5.694, 10.995], [9.706, 1.05, 15.617], [0.928, 6.899, 6.958], [2.892, 5.455, 8.536], [7.207, 5.324, 6.02], [6.094, 0.304, 12.743], [1.1, 3.916, 15.259], [1.723, 4.002, 10.36], [9.629, 8.928, 14.257], [9.733, 2.006, 17.518], [1.166, -0.25, 21.112], [9.911, 7.856, 23.123], [2.994, 6.194, 19.459], [6.391, 7.518, 17.563], [2.914, 1.167, 21.596], [8.601, 3.025, 14.46], [9.768, 0.919, 19.363], [6.415, -0.203, 23.067], [4.55, 8.644, 17.338], [9.912, 6.416, 21.599], [6.41, 8.872, 19.077], [4.888, 0.826, 17.445], [8.154, 4.735, 18.998], [4.662, 7.53, 21.309], [9.97, 8.867, 19.228], [1.142, 10.053, 18.936], [4.714, 6.141, 17.488], [4.663, 9.003, 22.698], [8.174, 5.002, 21.113], [2.913, -0.202, 23.069], [8.16, 7.528, 21.311], [8.517, 4.939, 15.558], [2.971, 0.85, 19.448], [10.051, 3.601, 18.891], [6.409, 7.856, 23.125], [4.662, 2.282, 21.306], [6.414, 5.046, 23.068], [4.663, 3.753, 22.696], [1.189, 4.783, 19.084], [8.052, 6.0, 17.401], [9.916, 5.047, 23.073], [2.913, 5.048, 23.07], [2.914, 7.858, 23.123], [8.174, -0.25, 21.113], [1.165, 5.0, 21.114], [9.915, -0.204, 23.07], [9.989, 7.326, 17.687], [8.022, 3.362, 17.321], [8.163, 2.279, 21.31], [1.104, 8.607, 17.28], [6.532, 4.803, 15.292], [2.805, 1.241, 13.097], [1.162, 7.528, 21.312], [10.337, 6.881, 12.339], [2.862, 7.432, 17.7], [2.911, 6.418, 21.598], [6.41, 6.417, 21.599], [1.163, 9.003, 22.698], [2.833, 8.892, 19.152], [6.444, 3.587, 19.375], [1.23, 6.067, 17.59], [4.668, -0.246, 21.112], [9.915, 2.606, 23.12], [8.163, 9.002, 22.698], [6.411, 2.607, 23.122], [1.166, 2.279, 21.309], [1.165, 3.752, 22.698], [8.206, 9.94, 19.049], [2.915, 2.606, 23.122], [6.445, 6.141, 19.412], [4.706, 4.795, 19.021], [6.412, 1.169, 21.597], [9.839, 6.133, 19.415], [1.068, 1.081, 17.551], [8.166, 3.752, 22.697], [4.625, 9.994, 18.966], [7.975, 0.763, 17.452], [6.399, 2.17, 17.925], [9.914, 1.166, 21.596], [4.664, 5.003, 21.112], [3.02, 7.077, 15.586], [6.59, 3.417, 13.577], [8.312, 8.603, 17.385], [8.065, 9.836, 15.485], [0.77, 2.663, 14.2], [4.898, 3.492, 17.357], [4.674, 9.938, 12.826], [4.509, 8.287, 14.574], [9.532, 1.01, 12.915], [4.288, 4.963, 15.591], [2.715, 3.327, 12.897], [6.46, 8.144, 15.594], [2.854, 3.691, 19.013], [4.417, 3.483, 14.046], [6.427, 0.889, 19.514], [9.228, 9.443, 12.253], [3.063, 2.074, 17.549], [0.882, 7.382, 14.344], [10.271, 4.141, 11.959], [6.582, 0.717, 14.223], [9.837, 6.566, 15.717]]}, "notes_on_the_results": {"known_limit": "Where our DFT code holds a lanthanide's 4f shell in the core, it uses pslibrary's PAW files with an added f projector. That projector was set by agreement with VASP, so a repeat in VASP isn't wholly independent. "}, "run_times": ["melt and quench of 2 cells with the learned potential PET-MAD, 64 runs (164 atoms): 2,140 to 5,360 s each on 4 vCPUs (AMD EPYC, Intel Xeon).", "r²SCAN relaxation in our DFT code, 128 runs (164 atoms): 125 to 1,209 s each on 16 vCPUs (AMD EPYC, Intel Xeon).", "HSE06 single point in our DFT code, 4 runs (164 atoms): 485 to 1,834 s each on 16 vCPUs (AMD EPYC, Intel Xeon)."]}